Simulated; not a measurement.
{"formula": "Na2CdSn", "space_group": "P6_3/mmc", "property": "band gap", "method": {"name": "HSE06, without phonons or spin–orbit coupling, but for the values that name the coupling", "program": "dft", "known_error": "In our tests HSE06 closed several narrow gaps, of up to 0.3 eV, and an optical one of 0.75 eV. A zero can also be false where the real crystal has a lower symmetry."}, "caution": "The crystal's structure or ground state is in some doubt; see the notes after the results.", "structure": {"cell": {"a": 4.997, "c": 10.067}, "sites": [["Na", "4f", "1/3", "2/3", 0.5828], ["Cd", "2b", 0, 0, 0.25], ["Sn", "2c", "1/3", "2/3", 0.25]], "relaxed_in": "r²SCAN", "starting_structure": "a measured one from the Crystallography Open Database"}, "values": {"band_gap_eV": 0.0, "band_gap_with_spin_orbit_eV": 0.0}, "ground_state": {"method": "r²SCAN", "program": "dft", "energy_above_hull_meV_per_atom": 0, "band_gap_eV": 0.0, "band_gap_with_spin_orbit_eV": 0.0, "magnetic_order": "none"}, "notes_on_the_results": {"notes": ["The valence and conduction bands overlap, by at least 0.09 eV.", "When HSE06 is made self-consistent with spin–orbit coupling, any gap is still under 0.05 eV.", "The remaining notes are on the crystal's structure and ground state.", "Only estimates put some other structures of this formula higher, so one may still be lower. They rest partly on a stored DFT result in the DFT code's r²SCAN+rVV10, shifted by a fit to the scale of the DFT code's r²SCAN, and partly on a structure that a learned potential relaxed, and DFT didn't.", "The ground state's bands, in r²SCAN, touch or overlap only slightly, and that functional can close a real gap."]}, "run_times": {"this_property": ["HSE06 single point with band energies (8 atoms, 108 k-points, bands at 1 k-point): 34 s on 16 vCPUs (AMD EPYC).", "HSE06+SOC single point (8 atoms, 108 k-points): 3.1 min on 16 vCPUs (AMD EPYC).", "Together these used 59 vCPU-minutes."]}}